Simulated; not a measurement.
{"material": "amorphous Ge₄₃Se₂₀Te₂₀S₁₇", "family": "infrared chalcogenide glasses", "design": {"base": "Ge", "second": "Te", "second_percent": 20, "third": "S", "third_percent": 17, "fourth": "Se", "fourth_percent": 20}, "nominal_atomic_percent": {"Ge": 43.0, "S": 17.0, "Se": 20.0, "Te": 20.0}, "method": "One cell of this glass, which learned potentials quenched from the melt and DFT then relaxed. One cell's values scatter about the glass's. The melts were cooled under a load, which was chosen to bring six trial glasses near their measured densities. So fast a quench leaves more disorder than a real glass has, and the composition may really crystallise or unmix. VASP then calculated the cells in r²SCAN+rVV10 at one k-point, without spin. A cell counts as relaxed if no force is over 0.15 eV/Å. A learned potential proposes how the ions follow a strain or a field, and directions in which it slides are pinned. That can leave one cell's modulus a fifth too high. The moduli are Voigt's averages, an upper bound. Neighbours are counted within 0.4 Å of the sum of their covalent radii but not across four-membered rings, and their means are over the atoms. The mean bond length averages each kind of bond's median. The formation energy is from the elements' crystals and molecules, whose runs had their own cutoff and k-meshes, with no correction. The electrons' responses are plain r²SCAN's. The spectrum is of independent electrons on a finer mesh, with the empty bands raised by HSE06's shift. Tauc's line is fitted where α is 100,000 to 400,000 per cm. The index is at 1550 nm, from that spectrum alone. The index leaves out the defects' absorption, below the Tauc gap or under 0.25 eV in r²SCAN. A nearly gapless cell's index can be a fifth from the others'.", "check_against_measurements": {"summary": "Against measurements on chalcogenide films and glasses, this method's mean error, and its root-mean-square error in a change, were: density 3% low and 4% (32 cases, and 1 with no value); Young's modulus 14% low and 20% (32 cases); index 7% high and 11% (18 cases); dielectric constant κ 4% high and 24% (8 cases, and 2 with no value); Tauc gap 22% low and 29% (27 cases). Over amorphous materials of all sorts, they were 1% high and 2% for 50 bond lengths, and 1% high and 13% for 53 coordination numbers. Between like materials the Tauc gap did no better than predicting no change. There were too few cases to judge dielectric constant κ. No formation energy or thermal conductivity was compared.", "properties": {"density": {"bar": "met", "least_change_taken_as_resolved": "10%"}, "Young's modulus": {"bar": "missed, with an error in a change of 20%, against a bar of 13% and 44% for predicting no change", "least_change_taken_as_resolved": "22%"}, "refractive index": {"bar": "missed, with an error in a change of 11%, against a bar of 3.5% and 22% for predicting no change", "least_change_taken_as_resolved": "13%"}, "mean bond length": {"bar": "missed, with an error in a change of 2.7% among films, against a bar of 2% and 22% for predicting no change", "least_change_taken_as_resolved": "4%"}, "mean coordination number": {"bar": "missed, with an error in a change of 13% (15% among films), against a bar of 10% and 69% for predicting no change", "least_change_taken_as_resolved": "17%"}}, "failed": {"Tauc gap, between like materials": "an error in a change of 29%, against a bar of 9% and 24% for predicting no change"}}, "atoms_in_the_cell": {"Ge": 43, "S": 17, "Se": 20, "Te": 20}, "density_g_per_cm3": 4.514, "youngs_modulus_gpa": 21.292, "mean_coordination": 2.88, "mean_bond_length_angstrom": 2.474, "formation_energy_ev_per_atom": -0.092, "refractive_index": 3.387, "tauc_gap_ev": 0.724, "bulk_modulus_gpa": 16.24, "shear_modulus_gpa": 8.308, "hse06_gap_between_levels_at_gamma_ev": 1.124, "failures": ["It gave no response to a field. Its ε∞ was very uneven or far too large, as a level in the gap can make it, and is left out."], "structure_from_the_learned_potential": {"cubic_cell_side_angstrom": 14.195, "positions_angstrom": {"Ge": [[5.563, 2.035, 5.456], [6.776, 6.533, 3.789], [7.678, 0.919, 2.207], [12.593, 3.206, 9.034], [5.492, 4.791, 6.554], [2.647, 14.045, 9.927], [2.108, 7.956, 9.824], [10.395, 11.129, 2.643], [1.542, 3.321, 6.387], [12.857, 10.212, 7.825], [2.161, 7.072, 14.088], [3.707, 0.844, 2.572], [11.39, 13.714, 0.594], [6.482, 0.656, 8.982], [4.298, 12.027, 9.672], [0.344, 11.354, 10.697], [3.066, 4.13, 12.617], [2.192, 9.113, 2.554], [5.325, 9.234, 9.812], [9.986, 8.817, 10.934], [3.734, 1.414, 11.575], [1.013, 7.401, 5.547], [2.666, 9.409, 12.963], [5.965, 3.638, 3.351], [9.998, 5.065, 10.662], [8.078, 9.963, 0.062], [9.855, 11.129, 6.732], [11.904, 3.561, 6.644], [14.069, 1.11, 2.877], [11.877, 2.058, 3.543], [8.832, 1.946, 0.138], [5.34, 8.009, 7.441], [4.255, 11.88, 12.204], [8.519, 5.001, 12.678], [4.904, 9.206, 3.135], [8.38, 3.522, 7.71], [6.092, 6.695, 13.934], [11.28, 10.599, 9.724], [0.692, 1.068, 8.886], [9.708, 8.164, 0.595], [3.139, 13.718, 6.704], [0.814, 12.569, 1.453], [7.485, 9.848, 5.328]], "S": [[0.727, 9.237, 11.427], [8.278, 11.563, 1.527], [11.481, 1.553, 5.687], [7.446, 3.065, 12.912], [4.582, 6.948, 3.345], [8.099, 2.886, 3.377], [11.659, 11.562, 0.678], [1.734, 12.828, 11.752], [6.55, 4.407, 8.586], [2.429, 2.1, 13.297], [4.008, 7.922, 11.275], [4.379, 3.502, 10.949], [8.368, 11.927, 5.26], [5.336, 2.036, 1.606], [11.951, 11.118, 5.965], [7.476, 8.803, 3.362], [6.858, 6.691, 6.196]], "Se": [[9.046, 8.9, 6.829], [12.342, 4.873, 10.731], [0.38, 11.812, 8.359], [4.625, 13.994, 4.559], [0.804, 0.826, 6.471], [9.582, 2.878, 9.647], [5.178, 9.908, 5.906], [5.951, 12.589, 8.105], [3.197, 10.086, 8.636], [10.917, 8.622, 2.494], [13.72, 4.483, 5.473], [10.472, 0.265, 2.714], [4.066, 5.392, 0.326], [0.894, 3.509, 8.945], [12.646, 0.915, 9.677], [12.361, 11.792, 11.483], [13.746, 0.38, 0.507], [9.338, 7.036, 9.433], [6.809, 6.407, 11.736], [9.748, 12.196, 8.834]], "Te": [[8.313, 5.875, 1.085], [4.174, 1.808, 7.807], [3.289, 6.313, 7.291], [7.888, 1.206, 6.547], [0.866, 6.81, 2.132], [0.398, 10.125, 0.798], [1.059, 5.663, 12.143], [1.905, 2.73, 2.925], [1.51, 9.925, 4.976], [0.268, 12.978, 3.943], [9.868, 5.127, 6.316], [13.544, 7.749, 7.681], [11.156, 3.274, 0.122], [8.198, 10.582, 11.761], [5.526, 9.174, 0.282], [11.404, 7.792, 12.863], [10.072, 0.28, 12.705], [11.51, 4.451, 2.576], [3.317, 13.021, 0.987], [5.763, 14.15, 12.26]]}}, "structure_relaxed_by_dft": {"cubic_cell_side_angstrom": 14.21, "positions_angstrom": {"Ge": [[5.545, 1.889, 5.435], [6.728, 6.701, 3.757], [7.574, 1.009, 2.241], [12.631, 3.219, 9.041], [5.503, 4.891, 6.378], [2.58, 13.924, 9.976], [2.069, 7.993, 9.711], [10.654, 11.185, 2.712], [1.555, 3.273, 6.348], [12.875, 10.169, 7.798], [2.353, 6.961, 13.982], [3.829, 0.633, 2.602], [11.377, 13.991, 0.631], [6.468, 0.733, 9.012], [4.376, 11.88, 9.999], [0.256, 11.391, 10.691], [2.99, 3.938, 12.657], [2.322, 9.201, 2.576], [5.356, 9.315, 9.862], [10.0, 8.771, 10.884], [3.714, 1.212, 11.634], [1.09, 7.302, 5.554], [2.794, 9.319, 12.824], [5.739, 3.613, 3.394], [9.954, 5.071, 10.72], [8.255, 10.092, 0.056], [9.908, 11.156, 6.648], [11.897, 3.566, 6.678], [14.086, 0.983, 2.929], [11.952, 2.004, 3.644], [8.736, 2.058, 0.166], [5.362, 8.167, 7.496], [4.203, 12.015, 13.155], [8.412, 5.132, 12.711], [4.937, 9.544, 2.943], [8.345, 3.566, 7.708], [6.009, 6.889, 0.009], [11.244, 10.53, 9.635], [0.726, 1.053, 8.84], [9.797, 8.207, 0.59], [3.545, 13.434, 6.976], [14.204, 12.313, 1.163], [7.535, 9.906, 5.241]], "S": [[0.738, 9.274, 11.366], [8.645, 11.693, 1.517], [11.512, 1.518, 5.793], [7.35, 3.178, 12.964], [4.576, 7.251, 3.148], [7.939, 3.033, 3.405], [11.888, 11.805, 0.654], [1.399, 12.974, 11.752], [6.464, 4.421, 8.472], [2.352, 1.898, 13.317], [4.003, 7.893, 11.17], [4.332, 3.297, 10.994], [8.48, 11.973, 5.125], [5.324, 1.95, 1.558], [12.019, 11.084, 5.919], [7.561, 8.882, 3.259], [6.848, 6.828, 6.179]], "Se": [[9.074, 8.932, 6.754], [12.304, 4.85, 10.76], [0.381, 11.763, 8.349], [4.959, 13.85, 4.531], [0.902, 0.827, 6.448], [9.492, 2.907, 9.685], [5.267, 10.034, 5.917], [5.84, 12.658, 8.156], [3.242, 10.075, 8.548], [11.063, 8.704, 2.476], [13.695, 4.5, 5.49], [10.448, 0.316, 2.78], [3.971, 5.133, 0.293], [0.881, 3.526, 8.936], [12.682, 0.914, 9.643], [12.251, 11.729, 11.407], [13.668, 0.617, 0.497], [9.322, 7.003, 9.411], [6.787, 6.623, 11.911], [9.748, 12.195, 8.756]], "Te": [[8.549, 5.896, 1.049], [4.179, 1.749, 7.807], [3.379, 6.356, 7.322], [7.909, 1.212, 6.553], [0.907, 6.899, 1.984], [0.409, 9.725, 0.77], [1.117, 5.61, 12.078], [1.997, 2.493, 3.138], [1.479, 9.847, 4.992], [0.042, 12.782, 3.774], [9.851, 5.128, 6.294], [13.535, 7.698, 7.626], [11.122, 3.307, 0.201], [8.431, 10.679, 11.756], [5.6, 9.795, 0.107], [11.441, 7.804, 12.813], [9.955, 0.312, 12.78], [11.654, 4.397, 2.676], [3.037, 12.747, 1.313], [5.827, 14.098, 12.45]]}}, "run_times": ["melt and quench on a learned NEP in LAMMPS, and an anneal on PET-MAD-S 1.6, 6 runs (100 atoms): 1,062 to 1,440 s each on 4 vCPUs (AMD EPYC).", "r²SCAN+rVV10 relaxation in VASP, 6 runs (100 atoms): 547 to 1,139 s each on 16 vCPUs (AMD EPYC, Intel Xeon).", "r²SCAN response to a field in VASP, 4 runs (100 atoms): 1,588 to 3,705 s each on 16 vCPUs (AMD EPYC, Intel Xeon).", "r²SCAN+rVV10 force constants in VASP, 4 runs (100 atoms): 409 to 715 s each on 16 vCPUs (AMD EPYC, Intel Xeon).", "r²SCAN+rVV10 elastic constants in VASP, 6 runs (100 atoms): 826 to 1,251 s each on 16 vCPUs (AMD EPYC, Intel Xeon).", "HSE06 levels in VASP, 4 runs (100 atoms): 188 to 462 s each on 16 vCPUs (AMD EPYC, Intel Xeon).", "r²SCAN optical spectrum in VASP, 4 runs (100 atoms): 416 to 670 s each on 16 vCPUs (AMD EPYC, Intel Xeon)."]}